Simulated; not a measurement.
{"formula": "Mg2ScTa3N6", "space_group": "C2/m", "property": "relaxed structure and formation energy", "method": {"name": "r²SCAN", "program": "dft", "known_error": "On compounds other than oxides and halides in our tests, it missed measured formation enthalpies by 0.06 eV per atom and volumes by 1.6% on average. Its competing phases and elements may have used any of our builds. Put on one zero, their energies agreed within 0.13 meV per atom in nine of ten, but about one magnetic run in fifty ended in another state."}, "notes": ["A learned potential took the relaxation's first steps, and DFT finished it. No distortion of lower symmetry was looked for, except any that an order of spins or orbitals brings, so the crystal may be unstable against one.", "The values with spin–orbit coupling rest on a further run, with no atom moved. All the others leave it out.", "The hull is built from a list of measured and predicted phases of these elements, in the same method. Most of those were relaxed by a learned potential and then loosely by DFT, which in a few left the potential's cell as it was.", "In our tests the cohesive energies of 22 transition metals missed by 0.4 eV per atom on average, and a compound carries its elements' errors in proportion.", "The states at the Fermi level are averaged over about 0.1 eV.", "A label such as Ta1 counts that element's sites, in the structure's order.", "The formation energy is relative to hcp Mg, hcp Sc (ferromagnetic in r²SCAN, unlike the real metal; the moments lower that metal by about 40 meV per Sc atom), bcc Ta and N₂ molecules.", "Our list of phases has no other structure of this formula, so none was compared."], "values": {"formation_energy_eV_per_atom": -1.427, "energy_above_hull_meV_per_atom": 104, "cohesive_energy_eV_per_atom": 6.43, "band_gap_eV": 0.0, "states_at_fermi_level_per_eV_per_atom": 0.3, "unenhanced_sommerfeld_coefficient_mJ_per_K2_per_mol_of_atoms": 0.71, "density_g_per_cm3": 9.48, "volume_Å3_per_atom": 10.52, "magnetic_order": "none", "formation_energy_with_spin_orbit_eV_per_atom": -1.423, "band_gap_with_spin_orbit_eV": 0.0, "states_at_fermi_level_with_spin_orbit_per_eV_per_atom": 0.31, "dimensions_of_bonding": 3, "is_polar": false, "nearest_neighbours_Å": {"Ta–N": 2.12, "Mg–N": 2.19, "Sc–N": 2.21}, "neighbours": {"Mg": "6 N (4 at 2.19 and 2 at 2.22 Å) [MgN₆ octahedron]", "Sc": "6 N (4 at 2.21 and 2 at 2.24 Å), 6 Mg (4 at 3.06 and 2 at 3.07 Å) and 6 Ta (2 at 3.14 and 4 at 3.17 Å) [ScN₆ octahedron]", "Ta1": "6 N (2 at 2.14 and 4 at 2.20 Å), 6 Ta (2 at 3.00 and 4 at 3.10 Å), 4 Mg at 3.13 Å and 2 Sc at 3.14 Å [TaN₆ octahedron]", "Ta2": "6 N (2 at 2.12, 2 at 2.19 and 2 at 2.21 Å), 6 Ta (3 at 3.00, 2 at 3.10 and 1 at 3.20 Å), 4 Mg (2 at 3.10 and 2 at 3.14 Å) and 2 Sc at 3.17 Å [TaN₆ octahedron, angles 87 to 94°]", "N1": "3 Ta (1 at 2.14 and 2 at 2.21 Å), 2 Mg at 2.22 Å and 1 Sc at 2.24 Å", "N2": "3 Ta (1 at 2.12, 1 at 2.19 and 1 at 2.20 Å), 2 Mg at 2.19 Å and 1 Sc at 2.21 Å"}, "shortest_distances_of_other_pairs_Å": {"Mg–Mg": 3.05}, "lowest_mixture_of_other_formulas": [{"formula": "Mg2TaN3", "space_group": "C2/m", "share_of_atoms": 0.333, "formation_energy_eV_per_atom": -1.323, "structure_is_by_analogy": true}, {"formula": "MgTa2N3", "space_group": "P6_3/mcm", "share_of_atoms": 0.333, "formation_energy_eV_per_atom": -1.404, "structure_is_from": "the Materials Project"}, {"formula": "ScTaN2", "space_group": "P6_3/mmc", "share_of_atoms": 0.333, "formation_energy_eV_per_atom": -1.867, "structure_is_from": "the Materials Project"}], "energy_above_that_mixture_meV_per_atom": 104}, "structure": {"cell": {"a": 5.31, "b": 9.191, "c": 5.464, "beta": 108.82}, "sites": [["Mg", "4g", 0, 0.3341, 0], ["Sc", "2a", 0, 0, 0], ["Ta", "2d", 0, 0.5, 0.5], ["Ta", "4h", 0, 0.1741, 0.5], ["N", "4i", 0.2496, 0, 0.7383], ["N", "8j", 0.2486, 0.331, 0.7482]], "relaxed_in": "r²SCAN", "before_relaxation": {"source": "a calculated one from the Alexandria database", "space_group": "C2/m", "cell": {"a": 5.332, "b": 9.241, "c": 5.509, "beta": 108.81}, "sites": [["Mg", "4g", 0, 0.334, 0], ["Sc", "2a", 0, 0, 0], ["Ta", "2d", 0, 0.5, 0.5], ["Ta", "4h", 0, 0.1731, 0.5], ["N", "4i", 0.25, 0, 0.7392], ["N", "8j", 0.2479, 0.3312, 0.7481]]}}, "notes_on_the_results": {"notes": ["Through its 6 N, Mg shares edges with 3 Mg, 3 Sc and 6 Ta, and corners with 6 Ta. Through its 6 N, Sc shares edges with 6 Mg and 6 Ta, and corners with 6 Ta. Through its 6 N, each Ta shares edges with 4 Mg, 2 Sc and 6 Ta, and corners with 4 Mg and 2 Sc.", "No lower state came from starting with parallel or opposed spins."]}, "run_times": {"relaxation_and_ground_state": ["The learned potential PET-MAD, first guess at the structure, which DFT may not use (12 atoms): 10 s on 4 vCPUs (Intel Xeon).", "r²SCAN single point, 4 runs (12 atoms): from 10 s (294 k-points, light settings) to 14 s (80 k-points, spin-polarised) on 4 vCPUs (AMD EPYC), summing to 47 s.", "r²SCAN single point, 9 runs: from 8 s (12 atoms, 256 k-points, spin-polarised, light settings) to 15 s (24 atoms, 128 k-points, spin-polarised, light settings) on 16 vCPUs (AMD EPYC), summing to 99 s.", "r²SCAN relaxation, 2 runs (12 atoms): 15 s (288 k-points, 6 steps) and 20 s (800 k-points, 4 steps) on 16 vCPUs (AMD EPYC).", "r²SCAN single point with band energies (12 atoms, 360 k-points, bands at 498 k-points): 16 s on 16 vCPUs (AMD EPYC).", "r²SCAN single point with density of states (12 atoms, 180 k-points, 1,440-point k-mesh for the density of states): 8 s on 16 vCPUs (AMD EPYC).", "r²SCAN+SOC single point with density of states (12 atoms, 180 k-points, 1,440-point k-mesh for the density of states): 30 s on 16 vCPUs (AMD EPYC).", "Together these used 54 vCPU-minutes."]}}